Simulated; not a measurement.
{"formula": "PuS2Br2", "space_group": "C2/m", "property": "refractive index and optical absorption", "method": {"name": "r²SCAN+rVV10 by independent particles, moved to HSE06's gap, without excitons, local fields, phonons or spin–orbit coupling", "program": "dft", "known_error": "We have no test on magnets, and in our tests on 54 other crystals with direct gaps over 1.2 eV, it missed the refractive index measured below the gap by 3% on average."}, "notes": ["Spin–orbit coupling, which is left out, splits a partly filled f shell, and may change the gap and this spectrum markedly.", "The onsets share the error of HSE06's gap. We have no test on such magnets, and in our tests on four magnetic dioxides of actinides HSE06 missed the measured gap by 0.3 eV on average.", "The remaining notes are on the crystal's structure and ground state.", "A partly filled 5f shell has several states in r²SCAN, and a calculation can end in one that is up to 0.1 eV per atom above the lowest, with another gap and another ranking of the magnetic orders.", "r²SCAN puts the filled 5f levels of plutonium too high and the empty ones too low, so the real gap may be much wider than r²SCAN's, as it was by 1.5 to 2 eV in our tests of three dioxides.", "r²SCAN+rVV10 can choose the wrong magnetic order, or give one to a crystal that really has none."], "caution": "The crystal's structure or ground state is in some doubt; see the notes after the results.", "values": {"refractive_index_at_long_wavelengths": 2.37, "electronic_permittivity": 5.62, "refractive_index_at_589_nm": 2.2, "refractive_index_at_589_nm_by_polarisation": {"along b": 1.64, "at 6° from c": 2.23, "nearly perpendicular to the bc plane": 2.73}, "birefringence_at_long_wavelengths": 0.292, "birefringence_at_589_nm": 1.095, "abbe_number": null, "onset_of_direct_absorption_at_1_per_μm_eV": 1.57, "onset_above_band_gap_eV": 0.18, "onset_of_direct_absorption_at_10_per_μm_eV": 1.79, "direct_absorption_at_589_nm_per_μm": 15, "efficiency_of_an_ideal_solar_cell_0.5_μm_thick_by_direct_absorption_percent": 27.6}, "structure": {"cell": {"a": 7.147, "b": 12.669, "c": 6.976, "beta": 111.66}, "sites": [["Pu", "4g", 0, 0.1478, 0], ["S", "4i", 0.1169, 0, 0.3113], ["S", "4i", 0.3051, 0, 0.1516], ["Br", "8j", 0.2618, 0.3068, 0.249]], "relaxed_in": "r²SCAN+rVV10", "starting_structure": "a calculated one from the Alexandria database"}, "ground_state": {"method": "r²SCAN+rVV10", "program": "dft", "energy_above_hull_meV_per_atom": 22, "magnetic_order": "antiferromagnetic", "kind_of_order_is_decided_in_this_method": false}, "notes_on_the_results": {"notes": ["Every transition is moved up by 0.76 eV, which makes the least direct gap 1.43 eV, as in HSE06. The band gap in HSE06 is 1.39 eV, and without phonons nothing is absorbed between the two.", "The transition across r²SCAN+rVV10's least direct gap is forbidden or nearly so: its Kane energy 2|p|²/m is under 0.01 eV. No transition at that point up to 3.0 eV higher has a mean Kane energy of 1 eV.", "The polarisations' onsets lie close together: their spread, from where one reaches 1 per μm to where all do, is 0.03 eV.", "Up to 8 eV, the mean ε₂, smoothed by 0.1 eV, has peaks of 4.5 at 1.9 eV, 2.8 at 3.3 eV, 3.2 at 4.6 eV and 2.4 at 5.3 eV.", "Light of 589 nm lies above the direct gap, so the index there is the real part of a complex one, which we haven't tested and which can change fast with the wavelength. The mean index doesn't rise from 656 nm to 486, where it is 2.87 and 2.06, so it has no Abbe number.", "The mean indices, the absorption, its onsets and the efficiency are from n and k averaged over the three principal polarisations, whose permittivities are the eigenvalues of the complex tensor. The electronic permittivity is the mean of those eigenvalues in the static limit, and so needn't be the mean index squared. At 589 nm the three polarisations have indices of 1.64, 2.23 and 2.73, and coefficients 4πk/λ of 28, 7.6 and 11 per μm. Where the polarisations differ much, a real film or powder can be far from their mean, depending on its grains' size and orientation.", "Sunlight (AM1.5G) offers 33.1 mA/cm² above the band gap of 1.39 eV, of which a film 500 nm thick on a mirror, with no reflection at its front, absorbs 27.4. With only the radiative loss of a perfect absorber with that gap, a film's efficiency would be 27.6%. That is as uncertain as the absorption near the edge.", "The shift exceeds the gap that it corrects, so the strength of the absorption near the edge is uncertain. Where that absorption is strong, the index is uncertain too, even at long wavelengths. In a magnet one shift for all transitions is crude, and those within an ion's own shell, which colour many such crystals, are missing. Local fields would lower the index and the absorption most for light polarised perpendicular to its layers. In our tests on four layered semiconductors, that index less the one within the layers was 0.2 to 0.6 too high, so a large birefringence may be half the real one, and a small one many times too small or of the wrong sign. With Pu, spin–orbit coupling could lower the edge by anything from almost nothing to about 1.2 eV, and no value from this spectrum is corrected for that. If p, d or f levels of Pu form a band edge, spin–orbit coupling mixes them, which can brighten a weak or forbidden transition, though not one that parity forbids. r²SCAN+rVV10 misplaces the f levels of Pu, so the transitions from or to them are unreliable.", "The remaining notes are on the crystal's structure and ground state.", "The ground state's moments on plutonium are the spins alone, without the orbital moments that spin–orbit coupling brings. The real moments on plutonium, and their order, may be quite different, or they may vanish.", "The magnetic order is undecided, since the lowest states are too close to rank with confidence."]}, "run_times": {"this_property": ["HSE06 single point with band energies, 2 runs (20 atoms, 12 k-points, bands at 4 k-points, spin-polarised): 9.2 to 15 min each on 16 vCPUs.", "PBEsol+U single point, 2 runs (20 atoms, 9 k-points, spin-polarised): 17 s to 2.7 min each on 4 vCPUs (Intel Xeon).", "PBEsol+U search for the lowest filling of the orbitals (20 atoms, 9 k-points, spin-polarised, light settings): 4.0 min on 4 vCPUs (Intel Xeon).", "r²SCAN+rVV10 single point with independent-particle optics, 2 runs (20 atoms, 80 k-points, spin-polarised): 64 s (1 k-point for the optics, 80 empty bands) and 22 min (151 empty bands, k·p interpolation between the k-points) on 16 vCPUs (AMD EPYC).", "Together these used 13 vCPU-hours."]}}